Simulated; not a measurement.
{"material": "amorphous SiO₂/largely crystalline HfO₂ with an oxide layer of 50% Sm and 50% Te", "family": "dipole layers between amorphous silica and largely crystalline hafnia", "design": {"dopant": "Sm", "codopant": "Te", "share": 50}, "added_cations_1e14_per_cm2": {"Sm": 3.63, "Te": 3.63}, "method": "Learned potentials made this structure. NEP89 quenched the two films, and PET-MAD relaxed them, and then, with every mass set to 25 u, melted the middle of the stack at 5000 K, held it at 3200 K for 4.5 ps, cooled it to 1400 K in 9 ps and then to 100 K, and relaxed it. r²SCAN in our DFT code at 500 eV (PAW, Γ point, dipole correction) then relaxed it for up to 12 steps, towards 0.12 eV/Å. Atoms tagged 0 stayed where the potentials put them, and those tagged 2 moved as one body. The undoped stacks' and crystalline oxides' values were calculated beforehand in our DFT code, with the same PAW files. A threshold shift is the vacuum step of a blank, which is the same stack with a layer of HfO₂, less this stack's. The learned potential is poor for open 4f shells, so it melted Y in place of Sm, and only the DFT relaxation tells the two apart. There Sm is trivalent, with its 4f electrons held in the core, so their levels are left out of the gap.", "check_against_measurements": "This method missed its check: for six elements, differences between mean shifts were 0.32 V off, where 0.25 was allowed and predicting no change gives 0.44. That supports a large change's direction, and not its size. The other quantities are unchecked. No measured shift was compared for Sm. No measured shift was compared for Te.", "limits": "There is no silicon channel, gate metal or fixed charge, and the layer was put at the interface by hand. The potentials have no explicit long-range electrostatics. PET-MAD's energies favour large dipoles more than r²SCAN's do, so it probably exaggerates differences between layers. The slab's free faces can set its gap. The melt's height is fixed by an assumed volume for each oxide, which the added thickness mostly repeats.", "note": "This is one small glass. Its step scatters from glass to glass by 0.6 to 1.2 V, depending on the layer, so only the mean of many is a prediction. A state's shares are as our DFT code divides it among the atoms, and another division would give other shares.", "caution": "Some of these results are doubtful; see the notes after them.", "zero_of_the_shifts": "The blank only adds HfO₂ to HfO₂, which should shift nothing, yet its vacuum step lies 0.26 ± 0.05 V from that of the stack with no layer, for an unknown cause. So the zero of these shifts is unsure by about that much, and those from the blank were mostly more negative than the measured ones.", "threshold_shift_of_all_cells_V": {"mean": -0.492, "standard_error": 0.078, "cells": 128, "mean_from_the_stack_with_no_layer": -0.228}, "r2SCAN": {"vacuum_step_hafnia_less_silica_eV": -2.087, "slab_gap_eV": 3.48, "highest_filled_state_shares": {"O": 0.78, "Si": 0.01, "Hf": 0.01, "Sm": 0.01, "Te": 0.19}, "lowest_empty_state_shares": {"O": 0.41, "Si": 0.0, "Hf": 0.06, "Sm": 0.03, "Te": 0.5}, "threshold_shift_V": 0.792, "largest_force_left_eV_per_angstrom": 0.073, "dopants": {"Sm": {"effective_coordination_number": 5.66, "oxygen_bond_angstrom": 2.327, "share_of_its_oxygens_on_Si": 0.2, "share_of_its_oxygens_on_Hf": 0.64}, "Te": {"effective_coordination_number": 2.97, "oxygen_bond_angstrom": 1.881, "share_of_its_oxygens_on_Si": 0.08, "share_of_its_oxygens_on_Hf": 0.58}}, "Si_O_Si_bridges": 45, "oxygens_on_one_Si": 6, "O_O_bonds": 0}, "structure_from_the_learned_potentials": {"cell_angstrom": [10.5, 10.5, 30.0], "elements": "O O Si O O O O Si O O O Si O O O Si O Si Si O O O O O O O Si O Si Si O O O Si O O Si O Si O Si O O O O Si O O Si O Si O O O O Si O O Si O O Si Si O O Si Si O Si Si O O O O Hf O O O O O O O O O Hf Hf O Hf Hf O O Hf O Hf O O O Hf O Hf Hf O O O O O O Hf Hf O O O Hf Hf O O Hf O Hf O O Hf O O O Hf O O O O Hf Hf O Hf O O O Hf O O O O Hf Hf O O Sm O Te O O Te Sm O Sm Sm Te O O O O O O O O Te", "tags": "1000100110000110010010110010011010101111100110011111001110000100111100112212111222122212111221121121212122212211121212112222122111122211211121211111111111111111111111", "positions_angstrom": [[6.461, 9.044, 10.011], [10.329, 9.98, 5.575], [3.38, 1.358, 6.278], [6.757, 5.049, 8.472], [0.749, 9.363, 10.054], [6.169, 8.656, 5.774], [4.841, 9.188, 7.957], [3.766, 8.902, 11.857], [2.801, 4.01, 14.784], [3.032, 5.545, 5.349], [8.821, 7.913, 5.65], [7.364, 7.682, 6.318], [7.902, 3.769, 6.503], [8.728, 7.414, 10.123], [2.843, 2.172, 10.224], [0.332, 0.782, 6.393], [10.494, 8.426, 7.683], [4.128, 2.091, 9.271], [10.331, 9.633, 8.772], [9.469, 2.91, 8.499], [8.968, 4.78, 10.479], [4.723, 3.605, 9.099], [5.221, 5.972, 10.372], [5.178, 0.883, 9.654], [10.488, 4.592, 6.794], [1.016, 7.548, 5.384], [10.044, 3.783, 9.779], [3.54, 8.05, 6.012], [9.413, 3.357, 6.938], [5.652, 6.443, 11.884], [0.436, 0.297, 15.383], [0.295, 0.471, 7.996], [0.195, 2.693, 10.785], [10.304, 8.426, 6.053], [4.758, 7.718, 12.311], [1.853, 0.997, 5.957], [0.951, 9.658, 11.622], [7.274, 6.485, 11.925], [3.221, 2.934, 13.682], [5.284, 5.316, 12.977], [1.65, 2.18, 11.286], [9.912, 2.078, 6.071], [6.963, 6.157, 6.014], [6.372, 3.787, 11.115], [0.807, 4.692, 9.264], [3.625, 4.202, 6.116], [1.872, 6.428, 7.515], [2.163, 8.597, 12.165], [7.83, 8.491, 9.334], [3.852, 9.177, 10.281], [5.829, 4.582, 9.764], [2.118, 3.1, 12.506], [3.558, 1.579, 7.885], [3.666, 2.724, 5.426], [4.71, 2.875, 13.038], [5.107, 9.756, 9.442], [4.202, 10.265, 12.585], [4.324, 0.111, 5.811], [2.386, 6.914, 6.031], [5.187, 4.408, 6.483], [7.48, 7.823, 7.917], [4.044, 0.116, 14.153], [4.714, 9.126, 6.355], [2.556, 3.998, 7.339], [10.256, 9.338, 12.608], [8.749, 6.237, 11.248], [5.978, 3.848, 12.742], [1.449, 0.673, 11.831], [6.7, 4.818, 6.86], [1.29, 4.928, 7.751], [0.538, 5.886, 15.392], [8.774, 9.797, 9.16], [6.39, 5.727, 24.586], [1.14, 8.481, 22.826], [6.433, 3.621, 18.893], [1.132, 5.753, 22.634], [8.387, 1.535, 15.406], [9.902, 6.383, 12.326], [9.791, 4.608, 20.954], [4.644, 8.482, 22.814], [4.643, 0.507, 22.629], [6.391, 0.476, 24.582], [8.292, 7.442, 18.934], [2.888, 5.728, 24.58], [9.893, 9.6, 23.123], [8.139, 1.764, 24.219], [2.933, 7.083, 20.699], [8.139, 7.012, 24.216], [1.187, 0.625, 20.543], [5.179, 2.152, 19.445], [9.75, 3.816, 17.042], [4.64, 1.765, 24.212], [4.639, 3.231, 22.823], [4.516, 0.642, 20.497], [4.235, 0.996, 16.975], [9.89, 8.165, 24.651], [2.575, 8.301, 17.166], [8.315, 0.704, 20.457], [6.388, 8.168, 24.638], [4.642, 5.907, 20.503], [4.64, 7.017, 24.207], [6.083, 9.222, 16.871], [6.388, 2.918, 24.647], [9.938, 9.866, 21.014], [1.136, 3.228, 22.823], [9.887, 5.723, 24.586], [8.146, 8.477, 22.826], [9.899, 8.51, 19.443], [9.886, 4.347, 23.116], [9.887, 2.916, 24.644], [4.418, 7.211, 18.553], [2.621, 5.36, 17.195], [8.063, 6.097, 20.543], [2.887, 4.349, 23.116], [1.196, 9.936, 18.876], [2.894, 8.167, 24.637], [2.778, 8.509, 19.302], [9.894, 0.475, 24.595], [9.689, 3.568, 19.097], [1.013, 7.329, 19.056], [2.888, 2.917, 24.643], [2.893, 9.6, 23.112], [8.146, 0.502, 22.638], [4.641, 5.752, 22.63], [6.266, 7.158, 20.587], [1.138, 1.764, 24.215], [2.895, 0.476, 24.58], [1.019, 4.439, 19.095], [4.418, 9.752, 19.118], [6.452, 10.266, 20.846], [8.105, 3.604, 15.584], [6.39, 4.349, 23.117], [8.137, 3.224, 22.823], [1.137, 7.014, 24.215], [2.749, 1.76, 20.258], [6.391, 4.589, 20.948], [8.138, 5.752, 22.634], [1.129, 5.87, 20.529], [9.58, 8.12, 15.365], [2.798, 9.788, 21.029], [1.136, 0.505, 22.634], [7.918, 2.313, 19.392], [6.397, 9.6, 23.112], [1.209, 3.94, 16.018], [4.763, 4.743, 18.854], [10.418, 3.052, 14.642], [0.386, 7.583, 13.677], [3.262, 9.512, 14.98], [9.553, 6.588, 16.425], [6.694, 3.433, 16.914], [8.228, 5.65, 15.502], [3.718, 6.828, 16.776], [6.452, 8.724, 18.981], [9.853, 7.142, 20.92], [2.238, 0.188, 16.57], [3.02, 3.413, 18.843], [5.997, 0.564, 16.504], [10.197, 1.854, 20.147], [2.92, 4.596, 20.949], [5.595, 0.423, 14.629], [3.087, 1.445, 14.364], [7.192, 3.582, 13.754], [8.408, 9.976, 18.951], [1.855, 2.463, 17.178], [8.114, 4.863, 18.95], [9.846, 1.24, 14.238]]}, "structure_after_r2SCAN": {"cell_angstrom": [10.5, 10.5, 30.0], "elements": "O O Si O O O O Si O O O Si O O O Si O Si Si O O O O O O O Si O Si Si O O O Si O O Si O Si O Si O O O O Si O O Si O Si O O O O Si O O Si O O Si Si O O Si Si O Si Si O O O O Hf O O O O O O O O O Hf Hf O Hf Hf O O Hf O Hf O O O Hf O Hf Hf O O O O O O Hf Hf O O O Hf Hf O O Hf O Hf O O Hf O O O Hf O O O O Hf Hf O Hf O O O Hf O O O O Hf Hf O O Sm O Te O O Te Sm O Sm Sm Te O O O O O O O O Te", "tags": "1000100110000110010010110010011010101111100110011111001110000100111100112212111222122212111221121121212122212211121212112222122111122211211121211111111111111111111111", "positions_angstrom": [[6.464, 9.041, 10.016], [10.329, 9.98, 5.575], [3.38, 1.358, 6.278], [6.757, 5.049, 8.472], [0.737, 9.34, 10.055], [6.169, 8.656, 5.774], [4.841, 9.188, 7.957], [3.757, 8.832, 11.829], [2.775, 3.832, 14.892], [3.032, 5.545, 5.349], [8.821, 7.913, 5.65], [7.364, 7.682, 6.318], [7.902, 3.769, 6.503], [8.704, 7.393, 10.146], [2.851, 2.175, 10.241], [0.332, 0.782, 6.393], [10.494, 8.426, 7.683], [4.125, 2.088, 9.272], [10.331, 9.633, 8.772], [9.469, 2.91, 8.499], [8.977, 4.766, 10.505], [4.723, 3.605, 9.099], [5.246, 5.93, 10.393], [5.169, 0.874, 9.66], [10.488, 4.592, 6.794], [1.016, 7.548, 5.384], [10.051, 3.778, 9.785], [3.54, 8.05, 6.012], [9.413, 3.357, 6.938], [5.663, 6.383, 11.908], [0.334, 0.187, 15.306], [0.295, 0.471, 7.996], [0.217, 2.695, 10.795], [10.304, 8.426, 6.053], [4.743, 7.651, 12.298], [1.853, 0.997, 5.957], [0.944, 9.622, 11.62], [7.281, 6.441, 11.968], [3.212, 2.805, 13.744], [5.287, 5.255, 13.002], [1.657, 2.153, 11.301], [9.912, 2.078, 6.071], [6.963, 6.157, 6.014], [6.358, 3.734, 11.146], [0.805, 4.693, 9.264], [3.625, 4.202, 6.116], [1.872, 6.428, 7.515], [2.154, 8.552, 12.128], [7.83, 8.478, 9.34], [3.858, 9.151, 10.268], [5.85, 4.55, 9.773], [2.122, 3.025, 12.566], [3.558, 1.579, 7.885], [3.666, 2.724, 5.426], [4.707, 2.802, 13.119], [5.112, 9.747, 9.44], [4.18, 10.168, 12.612], [4.324, 0.111, 5.811], [2.386, 6.914, 6.031], [5.187, 4.408, 6.483], [7.48, 7.823, 7.917], [3.96, -0.051, 14.181], [4.714, 9.126, 6.355], [2.556, 3.998, 7.339], [10.26, 9.314, 12.627], [8.755, 6.223, 11.277], [5.967, 3.78, 12.781], [1.443, 0.639, 11.824], [6.7, 4.818, 6.86], [1.29, 4.928, 7.751], [0.504, 5.74, 15.532], [8.776, 9.784, 9.171], [6.343, 5.626, 24.762], [1.093, 8.38, 23.001], [6.416, 3.502, 19.024], [1.085, 5.652, 22.81], [8.349, 1.438, 15.415], [9.907, 6.382, 12.361], [9.751, 4.482, 21.113], [4.597, 8.382, 22.989], [4.596, 0.406, 22.804], [6.344, 0.376, 24.757], [8.291, 7.303, 19.101], [2.841, 5.627, 24.756], [9.846, 9.5, 23.299], [8.092, 1.662, 24.394], [2.901, 6.976, 20.865], [8.092, 6.911, 24.391], [1.149, 0.501, 20.72], [5.14, 2.03, 19.57], [9.684, 3.675, 17.149], [4.593, 1.664, 24.388], [4.592, 3.13, 22.999], [4.467, 0.543, 20.657], [4.155, 0.918, 17.031], [9.843, 8.064, 24.826], [2.512, 8.148, 17.299], [8.289, 0.592, 20.622], [6.341, 8.067, 24.813], [4.608, 5.781, 20.676], [4.593, 6.916, 24.383], [5.889, 9.073, 16.944], [6.341, 2.817, 24.823], [9.896, 9.76, 21.198], [1.089, 3.127, 22.998], [9.84, 5.622, 24.762], [8.099, 8.376, 23.001], [9.868, 8.383, 19.631], [9.838, 4.246, 23.291], [9.84, 2.815, 24.819], [4.355, 7.106, 18.71], [2.613, 5.237, 17.295], [8.035, 5.962, 20.709], [2.84, 4.248, 23.291], [1.142, 9.802, 19.055], [2.846, 8.066, 24.812], [2.727, 8.389, 19.465], [9.846, 0.374, 24.77], [9.663, 3.441, 19.221], [0.973, 7.198, 19.234], [2.84, 2.816, 24.818], [2.846, 9.499, 23.287], [8.099, 0.401, 22.813], [4.594, 5.651, 22.806], [6.232, 7.024, 20.759], [1.091, 1.663, 24.39], [2.848, 0.375, 24.755], [0.965, 4.342, 19.238], [4.311, 9.698, 19.249], [6.405, 10.178, 20.998], [8.04, 3.489, 15.684], [6.343, 4.248, 23.293], [8.089, 3.123, 22.999], [1.09, 6.913, 24.39], [2.706, 1.646, 20.46], [6.354, 4.462, 21.118], [8.09, 5.651, 22.809], [1.096, 5.739, 20.695], [9.598, 8.001, 15.577], [2.75, 9.659, 21.203], [1.088, 0.404, 22.809], [7.878, 2.214, 19.603], [6.35, 9.499, 23.288], [1.157, 3.8, 16.074], [4.782, 4.664, 18.992], [10.388, 2.942, 14.694], [0.447, 7.568, 13.79], [3.124, 9.337, 14.965], [9.53, 6.429, 16.557], [6.665, 3.296, 17.041], [8.199, 5.536, 15.607], [3.692, 6.714, 16.93], [6.406, 8.613, 19.104], [9.815, 7.034, 21.116], [2.103, 0.023, 16.65], [3.012, 3.259, 18.914], [5.883, 0.4, 16.562], [10.174, 1.722, 20.254], [2.883, 4.488, 21.111], [5.498, 0.21, 14.713], [3.051, 1.304, 14.388], [7.164, 3.511, 13.822], [8.405, 9.878, 19.114], [1.714, 2.324, 17.271], [8.089, 4.74, 19.098], [9.765, 1.182, 14.202]]}, "notes_on_the_results": {"known_limit": "Where our DFT code holds a lanthanide's 4f shell in the core, it uses pslibrary's PAW files with an added f projector. That projector was set by agreement with VASP, so a repeat in VASP isn't wholly independent. "}, "run_times": ["melt and quench of 2 cells with the learned potential PET-MAD, 64 runs (166 atoms): 2,149 to 7,914 s each on 4 vCPUs (AMD EPYC, Intel Xeon).", "r²SCAN relaxation in our DFT code, 128 runs (166 atoms): 129 to 959 s each on 16 vCPUs (AMD EPYC, Intel Xeon).", "HSE06 single point in our DFT code, 4 runs (166 atoms): 522 to 1,186 s each on 16 vCPUs (AMD EPYC, Intel Xeon)."]}